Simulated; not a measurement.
{"formula": "Fe2Sn", "space_group": "Pnma", "property": "Bader charges", "method": {"name": "r²SCAN, with Bader's analysis of the density", "program": "our DFT code", "known_error": "In our tests on over 100 crystals, our DFT code's and VASP's mean charges of an element differed by 0.01 e in the median, and by about 0.3 e at most, in perchlorates, where our DFT code's match a calculation with all the electrons."}, "notes": ["A Bader charge is not an oxidation state: in a salt it's usually smaller, and in an alloy it also counts how the atoms share the space.", "Our own script averages the atoms' charges, and gives any maximum of the density on a bond between two like atoms of a non-metal or metalloid to those atoms.", "Electrons between the atoms, as in an electride, count as an atom's unless the density has a maximum there.", "The values leave out spin–orbit coupling.", "The remaining notes are on the crystal's structure and ground state.", "r²SCAN puts the magnetic metals Cr, Fe and Co too low in energy beside many of their compounds, so one that has been made can seem unstable, most of all where that element is among its competing phases. r²SCAN puts grey tin, the reference for Sn, about 0.1 eV per atom too far below white tin, the metal (against the real difference in Mehl et al., arXiv:2010.07168). So a metal's formation energy can be about 0.1 eV too high for each Sn atom, as our fit to measured intermetallics also finds, with a wide scatter. That changes its energy above the hull only where elemental Sn is a competing phase.", "r²SCAN can give a metal moments that are too large, or that the real one lacks, and can choose the wrong order."], "caution": "The crystal's structure or ground state is in some doubt; see the notes after the results.", "values": {"mean_charges_e": {"Fe": 0.06, "Sn": -0.11}, "mean_basin_volumes_Å3": {"Fe": 13.1, "Sn": 18.9}}, "structure": {"cell": {"a": 5.226, "b": 4.271, "c": 8.068}, "sites": [["Fe", "4c", 0.1662, 0.25, 0.2148], ["Fe", "4c", 0.127, 0.25, 0.5271], ["Sn", "4c", 0.1352, 0.25, 0.8714]], "relaxed_in": "r²SCAN", "starting_structure": "a guess, made by putting other elements into a known structure and scaling its cell"}, "ground_state": {"method": "r²SCAN", "program": "our DFT code", "energy_above_hull_meV_per_atom": 196, "magnetic_order": "ferromagnetic"}, "notes_on_the_results": {"notes": ["The remaining notes are on the crystal's structure and ground state.", "The crystal's relaxation moved far from the starting structure.", "Another structure of this formula, one from the Materials Project in space group Cmcm, lies 21 meV per atom below the crystal."]}, "run_times": {"this_property": ["Our DFT code, r²SCAN single point with Bader charges (12 atoms, 500 k-points, spin-polarised): 59 s on 16 vCPUs (AMD EPYC)."]}}